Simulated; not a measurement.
{"formula": "Sr2MgPt4Ga3", "space_group": "P-4m2", "property": "relaxed structure and formation energy", "method": {"name": "r²SCAN", "program": "our DFT code", "known_error": "On alloys and other crystals with few anions or none in our tests, it missed measured formation enthalpies by 0.05 eV per atom and volumes by 1.5% on average. Its competing phases and elements may have used any of our builds. Put on one zero, their energies agreed within 0.13 meV per atom in nine of ten, but about one magnetic run in fifty ended in another state."}, "notes": ["A learned potential took the relaxation's first steps, and DFT finished it. No distortion of lower symmetry was looked for, except any that an order of spins or orbitals brings, so the crystal may be unstable against one.", "The values with spin–orbit coupling rest on a further run, with no atom moved. All the others leave it out. In our tests on six compounds, our DFT code and VASP differed by 0.01 eV per atom on average in the coupling's effect on the formation energy.", "The hull is built from a list of measured and predicted phases of these elements, in the same method. Most of those were relaxed by a learned potential and then loosely by DFT, which in a few left the potential's cell as it was.", "In our tests the cohesive energies of 22 transition metals missed by 0.4 eV per atom on average, and a compound carries its elements' errors in proportion.", "The states at the Fermi level are averaged over about 0.1 eV.", "A label such as Pt1 counts that element's sites, in the structure's order.", "The formation energy is relative to fcc Sr (ferromagnetic in r²SCAN, unlike the real metal; the moments lower that metal by about 8 meV per Sr atom), hcp Mg, fcc Pt and α-Ga.", "Our list of phases has no other structure of this formula, so none was compared."], "structure": {"cell": {"a": 4.238, "c": 11.054}, "sites": [["Sr", "2g", 0, 0.5, 0.2549], ["Mg", "1a", 0, 0, 0], ["Pt", "1c", 0.5, 0.5, 0.5], ["Pt", "1d", 0, 0, 0.5], ["Pt", "2g", 0, 0.5, 0.8594], ["Ga", "1b", 0.5, 0.5, 0], ["Ga", "2g", 0, 0.5, 0.6275]], "relaxed_in": "r²SCAN", "before_relaxation": {"source": "a calculated one from the Alexandria database", "space_group": "P-4m2", "cell": {"a": 4.382, "c": 10.711}, "sites": [["Sr", "2g", 0, 0.5, 0.2583], ["Mg", "1a", 0, 0, 0], ["Pt", "1c", 0.5, 0.5, 0.5], ["Pt", "1d", 0, 0, 0.5], ["Pt", "2g", 0, 0.5, 0.8613], ["Ga", "1b", 0.5, 0.5, 0], ["Ga", "2g", 0, 0.5, 0.6234]]}}, "values": {"formation_energy_eV_per_atom": -0.928, "energy_above_hull_meV_per_atom": 0, "cohesive_energy_eV_per_atom": 4.58, "band_gap_eV": 0.0, "states_at_fermi_level_per_eV_per_atom": 0.44, "unenhanced_sommerfeld_coefficient_mJ_per_K2_per_mol_of_atoms": 1.03, "density_g_per_cm3": 9.95, "volume_Å3_per_atom": 19.85, "magnetic_order": "none", "formation_energy_with_spin_orbit_eV_per_atom": -0.9, "band_gap_with_spin_orbit_eV": 0.0, "states_at_fermi_level_with_spin_orbit_per_eV_per_atom": 0.41, "dimensions_of_bonding": 3, "is_polar": false, "nearest_neighbours_Å": {"Pt–Ga": 2.54, "Mg–Pt": 2.63, "Sr–Pt": 3.25}, "neighbours": {"Sr": "8 Pt (4 at 3.25 and 4 at 3.44 Å), 6 Ga (4 at 3.27 and 2 at 3.53 Å) and 2 Mg at 3.53 Å", "Mg": "4 Pt at 2.63 Å, 4 Ga at 3.00 Å and 4 Sr at 3.53 Å [distorted cuboctahedron]", "Pt1 and Pt2": "4 Ga at 2.54 Å, 4 Pt at 3.00 Å and 4 Sr at 3.44 Å [distorted cuboctahedron]", "Pt3": "3 Ga (1 at 2.56 and 2 at 2.63 Å), 2 Mg at 2.63 Å and 4 Sr at 3.25 Å", "Ga1": "4 Pt at 2.63 Å, 4 Mg at 3.00 Å and 4 Sr at 3.53 Å [distorted cuboctahedron]", "Ga2": "5 Pt (4 at 2.54 and 1 at 2.56 Å) and 4 Sr at 3.27 Å"}, "lowest_mixture_of_other_formulas": [{"formula": "SrPt2Ga2", "space_group": "P4/nmm", "share_of_atoms": 0.5, "formation_energy_eV_per_atom": -0.935, "structure_is_from": "Alexandria"}, {"formula": "SrPtGa", "space_group": "P2_13", "share_of_atoms": 0.3, "formation_energy_eV_per_atom": -0.92, "structure_is_from": "Alexandria"}, {"formula": "MgPt", "space_group": "P4/mmm", "share_of_atoms": 0.2, "formation_energy_eV_per_atom": -0.912, "structure_is_by_analogy": true}], "energy_above_that_mixture_meV_per_atom": -2}, "repeats": [{"of": "relaxation and ground state", "report": ["VASP relaxed Sr₂MgPt₄Ga₃ again in r²SCAN, from our DFT code's structure but with its own starting spins, with VASP's own PAW files and energies of the elements. Our DFT code's values are in brackets.", "It has space group P-4m2, with a = 4.226 Å (4.238 Å), c = 11.099 Å (11.054 Å), and no atom shifted by more than 0.009 Å within the cell.", "Formation energy: −0.930 eV per atom (−0.928).", "Volume: 19.82 Å³ per atom (19.85).", "Gap: 0.00 eV (0.00)."], "run_times": {"this_calculation": ["The learned potential PET-OMat, finite-difference Hessian to precondition DFT's relaxation, 2 runs (10 atoms): 11 to 12 s each on 4 vCPUs (AMD EPYC)."]}}], "notes_on_the_results": {"notes": ["No lower state came from starting with parallel or opposed spins. The first, coarse run had moments, which died in the relaxation."]}, "run_times": {"relaxation_and_ground_state": ["The learned potential PET-MAD, first guess at the structure, which DFT may not use (10 atoms): 12 s on 4 vCPUs (AMD EPYC).", "Our DFT code, r²SCAN single point, 9 runs (10 atoms): from 10 s (192 k-points, light settings) to 33 s (192 k-points, spin-polarised, light settings) on 4 vCPUs (AMD EPYC), summing to 3.2 min.", "Our DFT code, r²SCAN single point, 3 runs (20 atoms, spin-polarised, light settings): from 21 s (98 k-points) to 39 s (128 k-points) on 16 vCPUs (AMD EPYC), summing to 84 s.", "Our DFT code, r²SCAN relaxation, 3 runs (10 atoms): from 21 s (196 k-points, spin-polarised, 6 steps) to 33 s (432 k-points, 9 steps) on 16 vCPUs (AMD EPYC), summing to 75 s.", "Our DFT code, r²SCAN single point with band energies (10 atoms, 256 k-points, bands at 121 k-points): 14 s on 16 vCPUs (AMD EPYC).", "Our DFT code, r²SCAN single point with density of states (10 atoms, 147 k-points, 1,176-point k-mesh for the density of states): 13 s on 16 vCPUs (AMD EPYC).", "Our DFT code, r²SCAN+SOC single point with density of states (10 atoms, 147 k-points, 1,176-point k-mesh for the density of states): 43 s on 16 vCPUs (AMD EPYC).", "Together these used 75 vCPU-minutes."]}}